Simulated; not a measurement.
{"formula": "ScZr6Ti2", "space_group": "C2/c", "property": "Bader charges", "method": {"name": "r²SCAN, with Bader's analysis of the density", "program": "our DFT code", "known_error": "In our tests on over 100 crystals, our DFT code's and VASP's mean charges of an element differed by 0.01 e in the median, and by about 0.3 e at most, in perchlorates, where our DFT code's match a calculation with all the electrons."}, "notes": ["Sites are numbered by element in the order of the structure's list, and are given only where an element's atoms differ by 0.05 e or more.", "A Bader charge is not an oxidation state: in a salt it's usually smaller, and in an alloy it also counts how the atoms share the space.", "Our own script averages the atoms' charges, and gives any maximum of the density on a bond between two like atoms of a non-metal or metalloid to those atoms."], "caution": "Some of these results are doubtful; see the notes after them.", "structure": {"cell": {"a": 10.945, "b": 12.974, "c": 5.879, "beta": 106.3}, "sites": [["Sc", "4e", 0, 0.103, 0.25], ["Zr", "8f", 0.0529, 0.3144, 0.0242], ["Zr", "8f", 0.1543, 0.0972, 0.8164], ["Zr", "8f", 0.2292, 0.3183, 0.6853], ["Ti", "8f", 0.1335, 0.4919, 0.3519]], "relaxed_in": "r²SCAN", "starting_structure": "a calculated one from the Alexandria database"}, "values": {"mean_charges_e": null}, "ground_state": {"method": "r²SCAN", "program": "our DFT code", "energy_above_hull_meV_per_atom": 114, "magnetic_order": "antiferromagnetic"}, "notes_on_the_results": {"notes": ["A run for this analysis departs from the ground state's: a moment differs by 0.17 μB. So one of the two isn't converged, or they are in different states. For that reason its figures, which follow, don't count as the crystal's values.", "Bader charges, in e, as each element's mean: Sc +1.04, Zr −0.11 and Ti −0.20.", "Where an element's atoms differ, their charges by site are: Zr1 +0.19, Zr2 +0.06 and Zr3 −0.57.", "The atoms' regions have mean volumes, in Å³, of: Sc 15.0, Zr 24.4 and Ti 19.3.", "The remaining notes are on the crystal's structure and ground state.", "DFT often gives a metal weak moments that the real one lacks, so this one's may not be real."]}, "run_times": {"this_property": ["Our DFT code, r²SCAN single point with Bader charges (36 atoms, 112 k-points, spin-polarised): 9.5 min on 16 vCPUs (Intel Xeon)."]}}